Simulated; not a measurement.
{"material": "Fd-3m MgCu₂(110) on Pm-3m HfIr₃(110)", "family": "joints between two conductors", "design": {"substrate": "HfIr3", "film": "MgCu2", "fit": 1}, "method": "One abrupt interface between two stoichiometric slabs in vacuum, at 0 K, with the film strained to the substrate. Indices are on the axes of each space group's standard setting. Each crystal was relaxed beforehand in r²SCAN+rVV10 in VASP. The learned potential PET-MAD ranked its faces and endings, and with D3 chose the arrangement, and but for magnetic metals and some other magnets set the film's thinning and inner displacements and each slab's far face, which DFT holds as they are. r²SCAN+rVV10 in our DFT code (PAW, 480 eV, dipole correction) relaxed up to 6 Å on each side of the interface, and the same atoms of each slab alone, for up to three pairs of endings. The values are those of the pair with the highest work of separation less the cost of its two cuts, which is the potential's less what the bare slabs gain in DFT.", "check_against_measurements": {"summary": "The works were compared with published values for 30 pairs. The 6 pairs of solid elements, whose values rest on estimated surface energies, were 0.27 J/m² off (root mean square), but the 24 of a metal on a carbide, nitride or boride, mostly measured as liquid drops and then raised by 28% (the median by which the solid metals' calculated surface energies exceed their liquids' measured surface tensions), were 1.3 J/m² too high on average, and their differences hardly beat predicting none (1.15 against 1.26 J/m²). The work functions of 41 faces, nearly all of elements, were 0.31 eV off, and 0.11 eV too low on average. Works between other compounds, and the distance, are unchecked. About a fifth of the library was added after this comparison: most of its magnets, ordered alloys and semimetals, every crystal of over 24 atoms, and those with Pr, Nd or a noble gas.", "properties": {"work of separation": {"bar": "missed, with an error in a change of 1.18 J/m², against a bar of 0.45 and 1.44 for predicting no change", "least_change_taken_as_resolved": "1.45 J/m²"}, "contact potential": {"bar": "missed, with an error in a change of 0.41 eV, against a bar of 0.30 and 0.82 for predicting no change", "least_change_taken_as_resolved": "0.45 eV"}}}, "warnings": ["Nothing tests how far the two crystals would react in time, or whether this interface could be grown. Other faces, endings or oxygen contents can give very different values."], "substrate": {"formula": "HfIr3", "space_group": "Pm-3m", "lattice_lengths_A": [3.926, 3.926, 3.926], "face": "(110)", "cells_in_the_ending": 1, "outer_planes_before_relaxing": "Ir₂, HfIr at 1.4 Å, Ir₂ at 2.8 Å", "on_the_relaxed_bare_face": "each element's outermost atom lies at a depth of 0.0 Å for Ir and 1.2 Å for Hf", "bare_work_function_eV": 4.74}, "film": {"formula": "MgCu2", "space_group": "Fd-3m", "lattice_lengths_A": [6.94, 6.94, 6.94], "face": "(110)", "cells_in_the_ending": 1, "outer_planes_before_relaxing": "Cu₂, Mg₂Cu₂ at 1.2 Å, Cu₂ at 2.5 Å", "on_the_relaxed_bare_face": "each element's outermost atom lies at a depth of 0.0 Å for Cu and 1.1 Å for Mg", "note": "The lattice lengths are the unstrained crystal's, and the bare levels the strained film's.", "bare_work_function_eV": 4.09}, "fit": "2 cells of MgCu₂(110) on 3 of HfIr₃(110), with [001] along [1-11], in 65.4 Å² and 120 atoms; the film is strained by −2.0% and −2.0% in the plane and +1.8% along its normal", "values": {"work_of_separation_J_per_m2": 4.54, "shortest_distance_across_A": 2.43, "contact_potential_eV": -0.65}, "standard_errors": {}, "definitions": {"work_of_separation_J_per_m2": "The energy to part the interface into two relaxed slabs, with the film still strained.", "shortest_distance_across_A": "The shortest distance between an atom of the substrate and one of the film.", "contact_potential_eV": "The film's work function less the substrate's, on the bare faces that join."}, "search": ["the learned potential PET-MAD, with D3's dispersion, relaxed 48 placings of 6 pairs of endings, and has a work of separation of 4.88 J/m² for this one", "HfIr₃ ends, before relaxing and in one cell of its face, in Ir₂, HfIr at 1.4 Å, Ir₂ at 2.8 Å", "MgCu₂ ends, before relaxing and in one cell of its face, in Cu₂, Mg₂Cu₂ at 1.2 Å, Cu₂ at 2.5 Å"], "other_endings": ["in the same DFT with MgCu₂ ending in Mg₂Cu₂, Cu₂ at 1.2 Å, Mg₂Cu₂ at 2.5 Å, which ranks 0.34 J/m² behind: contact potential −0.79 eV and work of separation 4.19 J/m², with a bare work function of 3.95 eV for MgCu₂ and Cu–Ir nearest across (its joined cell's furthest atom, of Cu, moved 0.63 Å)", "in the same DFT with HfIr₃ ending in HfIr, Ir₂ at 1.4 Å, HfIr at 2.8 Å, which ranks 0.64 J/m² behind: contact potential −0.02 eV and work of separation 3.90 J/m², with a bare work function of 4.11 eV for HfIr₃ and Cu–Ir nearest across (its joined cell's furthest atom, of Cu, moved 1.01 Å)"], "bonding": "shortest distance across 2.43 Å (Cu–Ir, the film's atom first); contacts within 1.17 times their covalent radii and 0.7 Å of both atoms' shortest: Cu–Ir 39.8 per nm² at 2.43–2.94 Å, Mg–Ir 12.2 per nm² at 2.69–2.80 Å, Cu–Hf 3.1 per nm² at 2.70 Å", "structure": {"cell_A": [[3.926, 5.552, 0.0], [-7.852, 5.552, 0.0], [0.0, 0.0, 38.4]], "symbols": "Hf Ir Ir Ir Hf Ir Ir Ir Hf Ir Ir Ir Hf Ir Ir Ir Hf Ir Ir Ir Hf Ir Ir Ir Hf Ir Ir Ir Hf Ir Ir Ir Hf Ir Ir Ir Hf Ir Ir Ir Hf Ir Ir Ir Hf Ir Ir Ir Hf Ir Ir Ir Hf Ir Ir Ir Hf Ir Ir Ir Mg Mg Cu Cu Cu Cu Mg Mg Cu Cu Cu Cu Mg Mg Cu Cu Cu Cu Mg Mg Cu Cu Cu Cu Mg Mg Cu Cu Cu Cu Mg Mg Cu Cu Cu Cu Mg Mg Cu Cu Cu Cu Mg Mg Cu Cu Cu Cu Mg Mg Cu Cu Cu Cu Mg Mg Cu Cu Cu Cu", "substrate_atoms": 60, "positions_from_the_learned_potential_A": [[-3.93, 8.33, 6.96], [-3.92, 5.55, 6.98], [-5.89, 4.17, 8.2], [-1.96, 6.93, 8.2], [-3.93, 5.55, 9.66], [-3.92, 8.33, 9.61], [-1.96, 6.95, 11.02], [-1.96, 9.71, 11.02], [-3.93, 8.33, 12.42], [-3.93, 5.55, 12.42], [-5.89, 4.16, 13.81], [-1.96, 6.94, 13.81], [-3.91, 5.54, 15.19], [-3.94, 8.33, 15.18], [-1.97, 6.96, 16.59], [-1.95, 9.69, 16.56], [-3.98, 8.36, 17.89], [-3.89, 5.52, 17.96], [-5.92, 4.22, 19.24], [-2.17, 6.94, 19.4], [-0.0, 2.78, 6.96], [-3.92, 11.1, 6.98], [1.96, 4.17, 8.2], [-5.89, 6.93, 8.2], [3.92, 5.55, 9.66], [0.0, 2.77, 9.61], [-5.89, 6.95, 11.02], [1.96, 4.16, 11.02], [0.0, 2.78, 12.42], [0.0, 0.0, 12.42], [1.96, 4.16, 13.81], [-5.89, 6.94, 13.81], [-0.0, 0.0, 15.23], [0.01, 2.78, 15.18], [-5.87, 6.9, 16.58], [1.94, 4.2, 16.58], [0.06, 2.75, 17.89], [-0.0, 0.0, 18.1], [1.75, 4.18, 19.46], [-5.67, 6.92, 19.46], [-0.0, 8.33, 6.96], [0.0, 5.55, 6.98], [-1.96, 4.17, 8.2], [1.96, 6.93, 8.2], [-0.0, 5.55, 9.66], [0.0, 8.33, 9.61], [-1.96, 1.39, 11.02], [-1.96, 4.16, 11.02], [-3.93, 2.78, 12.42], [0.0, 5.55, 12.42], [-1.96, 4.16, 13.81], [-1.96, 1.39, 13.81], [-0.02, 5.56, 15.19], [-3.92, 2.78, 15.22], [-1.98, 1.41, 16.56], [-1.96, 4.15, 16.59], [-0.0, 8.33, 18.08], [-0.03, 5.58, 17.96], [-1.76, 4.17, 19.4], [1.99, 6.89, 19.24], [-2.4, 2.84, 31.44], [-1.52, 8.25, 31.44], [-3.93, 6.93, 31.4], [-1.96, 5.55, 31.4], [-3.97, 4.79, 30.39], [0.05, 6.3, 30.38], [-2.46, 6.92, 29.01], [-1.46, 4.16, 29.01], [0.0, 8.32, 29.05], [-1.96, 9.71, 29.05], [0.0, 6.24, 27.84], [-3.92, 4.85, 27.84], [-2.44, 2.78, 26.6], [-1.47, 8.31, 26.6], [-3.92, 6.93, 26.6], [-1.96, 5.55, 26.6], [-3.92, 4.85, 25.37], [0.0, 6.24, 25.37], [-2.44, 6.94, 24.12], [-1.48, 4.15, 24.12], [0.01, 8.32, 24.13], [-1.96, 9.71, 24.14], [0.0, 6.25, 22.9], [-3.92, 4.84, 22.91], [-2.44, 2.77, 21.59], [-1.47, 8.33, 21.59], [-3.93, 6.93, 21.69], [-1.96, 5.55, 21.69], [-3.93, 4.89, 20.46], [-0.0, 6.21, 20.46], [-6.33, 5.61, 31.44], [2.4, 5.47, 31.44], [0.0, 4.16, 31.4], [-5.89, 8.32, 31.4], [-0.04, 2.01, 30.39], [-3.88, 9.08, 30.38], [1.47, 4.15, 29.01], [-5.39, 6.94, 29.01], [-3.92, 11.1, 29.05], [1.97, 6.93, 29.05], [-3.92, 9.02, 27.84], [0.0, 2.08, 27.84], [-6.37, 5.55, 26.6], [2.45, 5.54, 26.6], [0.0, 4.16, 26.6], [-5.88, 8.32, 26.6], [-0.0, 2.07, 25.39], [-3.91, 9.02, 25.39], [1.48, 4.16, 24.14], [-5.39, 6.93, 24.14], [-3.92, 11.1, 24.14], [1.97, 6.93, 24.14], [-3.93, 9.01, 22.95], [0.01, 2.08, 22.94], [-6.37, 5.56, 21.65], [2.45, 5.54, 21.65], [0.01, 4.17, 21.69], [-5.89, 8.32, 21.71], [-0.01, 2.12, 20.52], [-3.91, 8.98, 20.52]], "relaxed_positions_A": [[-3.93, 8.33, 6.96], [-3.92, 5.55, 6.98], [-5.89, 4.17, 8.2], [-1.96, 6.93, 8.2], [-3.93, 5.55, 9.66], [-3.92, 8.33, 9.61], [-1.96, 6.95, 11.02], [-1.96, 9.71, 11.02], [-3.93, 8.33, 12.42], [-3.93, 5.55, 12.42], [-5.89, 4.16, 13.81], [-1.96, 6.94, 13.81], [-3.92, 5.55, 15.18], [-3.94, 8.32, 15.18], [-1.96, 6.95, 16.59], [-1.95, 9.69, 16.56], [-3.96, 8.35, 17.88], [-3.89, 5.51, 17.94], [-5.9, 4.24, 19.24], [-2.19, 6.91, 19.4], [0.0, 2.78, 6.96], [-3.92, 11.1, 6.98], [1.96, 4.17, 8.2], [-5.89, 6.93, 8.2], [3.92, 5.55, 9.66], [0.0, 2.77, 9.61], [-5.89, 6.95, 11.02], [1.96, 4.16, 11.02], [0.0, 2.78, 12.42], [0.0, 0.0, 12.42], [1.96, 4.16, 13.81], [-5.89, 6.94, 13.81], [0.0, -0.0, 15.22], [0.01, 2.78, 15.18], [-5.88, 6.91, 16.59], [1.96, 4.19, 16.59], [0.04, 2.75, 17.88], [0.0, -0.0, 18.06], [1.69, 4.16, 19.48], [-5.62, 6.94, 19.48], [0.0, 8.33, 6.96], [0.0, 5.55, 6.98], [-1.96, 4.17, 8.2], [1.96, 6.93, 8.2], [-0.0, 5.55, 9.66], [0.0, 8.33, 9.61], [-1.96, 1.39, 11.02], [-1.96, 4.16, 11.02], [-3.93, 2.78, 12.42], [0.0, 5.55, 12.42], [-1.96, 4.16, 13.81], [-1.96, 1.39, 13.81], [-0.01, 5.56, 15.18], [-3.93, 2.78, 15.21], [-1.97, 1.41, 16.56], [-1.97, 4.15, 16.59], [0.0, 8.33, 18.08], [-0.03, 5.59, 17.94], [-1.73, 4.19, 19.4], [1.98, 6.86, 19.24], [-2.41, 2.84, 31.52], [-1.53, 8.25, 31.52], [-3.93, 6.94, 31.48], [-1.96, 5.55, 31.48], [-3.97, 4.79, 30.47], [0.04, 6.31, 30.46], [-2.46, 6.93, 29.09], [-1.47, 4.17, 29.09], [0.0, 8.33, 29.13], [-1.96, 9.71, 29.13], [0.0, 6.24, 27.92], [-3.93, 4.86, 27.92], [-2.45, 2.78, 26.67], [-1.48, 8.32, 26.68], [-3.93, 6.94, 26.68], [-1.96, 5.55, 26.68], [-3.92, 4.86, 25.42], [-0.0, 6.24, 25.42], [-2.44, 6.95, 24.16], [-1.48, 4.15, 24.16], [0.0, 8.33, 24.17], [-1.96, 9.71, 24.18], [0.0, 6.26, 22.93], [-3.92, 4.84, 22.93], [-2.44, 2.77, 21.58], [-1.49, 8.33, 21.58], [-3.92, 6.95, 21.69], [-1.96, 5.55, 21.72], [-3.91, 4.91, 20.47], [-0.01, 6.19, 20.47], [-6.33, 5.62, 31.52], [2.4, 5.48, 31.52], [-0.0, 4.16, 31.48], [-5.89, 8.33, 31.48], [-0.04, 2.02, 30.47], [-3.88, 9.08, 30.46], [1.47, 4.15, 29.09], [-5.39, 6.94, 29.09], [-3.93, 11.1, 29.13], [1.96, 6.94, 29.13], [-3.92, 9.02, 27.92], [0.0, 2.08, 27.92], [-6.37, 5.56, 26.67], [2.45, 5.54, 26.68], [0.0, 4.16, 26.68], [-5.89, 8.33, 26.68], [-0.0, 2.08, 25.44], [-3.92, 9.02, 25.44], [1.47, 4.16, 24.18], [-5.4, 6.93, 24.18], [-3.92, 11.1, 24.19], [1.96, 6.94, 24.18], [-3.93, 9.02, 22.97], [0.0, 2.08, 22.97], [-6.37, 5.56, 21.67], [2.44, 5.54, 21.66], [-0.01, 4.15, 21.69], [-5.89, 8.33, 21.73], [0.01, 2.1, 20.5], [-3.93, 9.0, 20.5]], "largest_force_eV_per_A": 0.008}, "run_times": ["structure search with the learned potential PET-MAD and D3 (120 atoms): 308 s on 16 vCPUs (AMD EPYC).", "r²SCAN+rVV10 relaxation of a slab in our DFT code, 7 runs (60 to 120 atoms): 89 to 605 s each on 16 vCPUs (AMD EPYC, Intel Xeon).", "r²SCAN+rVV10 single point of a slab in our DFT code, 7 runs (60 to 120 atoms): 110 to 968 s each on 16 vCPUs (AMD EPYC, Intel Xeon)."]}